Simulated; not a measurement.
{"material": "amorphous Ge₂₀As₁₃Te₆₇", "family": "selector and phase-change alloys", "design": {"base": "Te", "second": "Ge", "second_percent": 20, "third": "As", "third_percent": 13, "fourth": null, "fourth_percent": 0}, "nominal_atomic_percent": {"As": 13.0, "Ge": 20.0, "Te": 67.0}, "method": "One cell of this glass, which learned potentials quenched from the melt and DFT then relaxed. One cell's values scatter about the glass's. The melts were cooled under a load, which was chosen to bring six trial glasses near their measured densities. So fast a quench leaves more disorder than a real glass has, and the composition may really crystallise or unmix. VASP then calculated the cells in r²SCAN+rVV10 at one k-point, without spin. A cell counts as relaxed if no force is over 0.15 eV/Å. A learned potential proposes how the ions follow a strain or a field, and directions in which it slides are pinned. That can leave one cell's modulus a fifth too high. The moduli are Voigt's averages, an upper bound. Neighbours are counted within 0.4 Å of the sum of their covalent radii but not across four-membered rings, and their means are over the atoms. The mean bond length averages each kind of bond's median. The formation energy is from the elements' crystals and molecules, whose runs had their own cutoff and k-meshes, with no correction. The electrons' responses are plain r²SCAN's. The spectrum is of independent electrons on a finer mesh, with the empty bands raised by HSE06's shift. Tauc's line is fitted where α is 100,000 to 400,000 per cm. The index is at 1550 nm, from that spectrum alone. The index leaves out the defects' absorption, below the Tauc gap or under 0.25 eV in r²SCAN. A nearly gapless cell's index can be a fifth from the others'.", "check_against_measurements": {"summary": "Against measurements on chalcogenide films and glasses, this method's mean error, and its root-mean-square error in a change, were: density 3% low and 4% (32 cases, and 1 with no value); Young's modulus 14% low and 20% (32 cases); index 7% high and 11% (18 cases); dielectric constant κ 4% high and 24% (8 cases, and 2 with no value); Tauc gap 22% low and 29% (27 cases). Over amorphous materials of all sorts, they were 1% high and 2% for 50 bond lengths, and 1% high and 13% for 53 coordination numbers. Between like materials the Tauc gap did no better than predicting no change. There were too few cases to judge dielectric constant κ. No formation energy or thermal conductivity was compared.", "properties": {"density": {"bar": "met", "least_change_taken_as_resolved": "10%"}, "Young's modulus": {"bar": "missed, with an error in a change of 20%, against a bar of 13% and 44% for predicting no change", "least_change_taken_as_resolved": "22%"}, "refractive index": {"bar": "missed, with an error in a change of 11%, against a bar of 3.5% and 22% for predicting no change", "least_change_taken_as_resolved": "13%"}, "mean bond length": {"bar": "missed, with an error in a change of 2.7% among films, against a bar of 2% and 22% for predicting no change", "least_change_taken_as_resolved": "4%"}, "mean coordination number": {"bar": "missed, with an error in a change of 13% (15% among films), against a bar of 10% and 69% for predicting no change", "least_change_taken_as_resolved": "17%"}}, "failed": {"Tauc gap, between like materials": "an error in a change of 29%, against a bar of 9% and 24% for predicting no change"}}, "atoms_in_the_cell": {"As": 12, "Ge": 20, "Te": 66}, "density_g_per_cm3": 5.401, "youngs_modulus_gpa": 22.274, "mean_coordination": 2.612, "mean_bond_length_angstrom": 2.687, "formation_energy_ev_per_atom": 0.082, "bulk_modulus_gpa": 17.347, "shear_modulus_gpa": 8.66, "failures": [], "structure_from_the_learned_potential": {"cubic_cell_side_angstrom": 14.799, "positions_angstrom": {"As": [[0.986, 2.636, 7.771], [10.066, 14.771, 11.451], [7.024, 10.917, 11.961], [12.458, 7.477, 7.69], [7.181, 5.843, 6.447], [6.678, 3.387, 6.423], [2.67, 10.36, 4.298], [6.786, 9.661, 5.148], [6.302, 14.014, 10.331], [11.049, 8.658, 1.985], [4.11, 12.345, 3.991], [1.824, 9.4, 12.764]], "Ge": [[0.024, 12.887, 7.897], [11.117, 8.829, 6.137], [13.271, 9.34, 2.87], [12.879, 0.66, 1.227], [13.133, 0.724, 4.647], [1.134, 12.989, 13.949], [9.89, 1.313, 6.156], [10.049, 9.365, 12.881], [2.211, 9.884, 1.922], [13.761, 5.273, 4.845], [1.446, 4.587, 9.226], [2.589, 5.138, 13.071], [3.234, 1.696, 7.343], [7.714, 2.855, 0.07], [2.775, 13.898, 5.379], [8.943, 0.257, 2.812], [10.273, 4.94, 6.656], [13.426, 9.248, 13.822], [9.935, 12.253, 5.481], [3.865, 1.452, 14.087]], "Te": [[4.1, 7.086, 14.057], [0.099, 0.997, 9.614], [11.816, 13.773, 2.947], [10.29, 6.584, 8.776], [11.705, 6.617, 0.571], [13.32, 13.97, 13.962], [6.976, 4.887, 11.317], [2.413, 0.105, 12.354], [3.362, 13.928, 7.943], [5.463, 7.082, 7.981], [13.91, 4.27, 2.278], [5.597, 11.746, 6.128], [2.664, 10.456, 8.925], [1.813, 7.292, 1.551], [8.808, 2.931, 7.927], [11.395, 2.73, 0.619], [0.298, 10.19, 7.4], [0.148, 1.677, 2.534], [12.614, 10.679, 5.001], [14.687, 11.066, 1.4], [5.77, 5.421, 0.707], [4.5, 10.41, 0.713], [8.057, 14.329, 5.677], [9.429, 10.958, 10.957], [3.471, 1.521, 4.756], [5.257, 2.775, 8.557], [11.89, 7.798, 11.892], [3.648, 11.306, 13.02], [1.554, 6.552, 7.522], [8.198, 4.176, 3.542], [1.652, 4.84, 5.346], [4.687, 8.69, 3.747], [5.852, 11.468, 9.67], [7.821, 8.306, 13.701], [2.662, 8.263, 10.526], [4.555, 14.641, 1.199], [9.521, 0.722, 0.024], [0.509, 2.217, 12.058], [12.109, 0.883, 7.554], [12.35, 13.533, 10.922], [14.645, 10.958, 12.009], [8.736, 6.235, 0.545], [10.978, 2.399, 10.817], [7.538, 12.765, 1.843], [6.753, 13.43, 12.865], [0.198, 7.694, 3.9], [8.738, 14.066, 9.281], [8.651, 10.842, 3.426], [2.353, 3.367, 0.184], [6.595, 2.031, 2.562], [2.016, 13.654, 1.785], [11.3, 10.777, 14.675], [9.175, 10.231, 7.19], [12.693, 3.775, 7.22], [13.184, 9.207, 9.57], [9.498, 4.111, 12.412], [6.097, 1.922, 12.862], [14.035, 4.878, 10.639], [0.181, 6.17, 12.974], [3.595, 4.432, 10.765], [10.55, 7.036, 4.346], [10.79, 2.522, 4.037], [5.923, 5.842, 4.091], [0.203, 13.353, 5.197], [6.978, 7.5, 10.248], [12.024, 12.727, 8.159]]}}, "structure_relaxed_by_dft": {"cubic_cell_side_angstrom": 14.906, "positions_angstrom": {"As": [[0.967, 2.604, 7.956], [10.064, 0.117, 11.306], [6.886, 10.952, 12.165], [12.546, 7.602, 7.627], [7.249, 5.842, 6.392], [6.677, 3.388, 6.442], [2.599, 10.487, 4.521], [6.861, 9.772, 5.17], [6.148, 14.18, 10.615], [11.079, 8.727, 2.028], [4.118, 12.403, 4.096], [1.938, 9.383, 12.826]], "Ge": [[14.757, 12.958, 7.915], [11.15, 8.993, 6.137], [13.325, 9.367, 2.876], [13.19, 0.557, 1.174], [13.419, 0.746, 4.688], [1.055, 12.963, 13.98], [10.051, 1.398, 6.19], [10.053, 9.334, 12.91], [2.194, 9.932, 2.107], [13.95, 5.145, 4.867], [1.379, 4.607, 9.37], [2.589, 5.293, 13.264], [3.243, 1.776, 7.462], [7.852, 2.886, 0.133], [2.82, 14.039, 5.457], [9.204, 0.327, 2.865], [10.319, 4.936, 6.526], [13.424, 9.189, 13.861], [10.01, 12.246, 5.344], [3.955, 1.425, 14.266]], "Te": [[4.06, 7.235, 14.339], [0.074, 0.982, 9.832], [12.018, 13.896, 2.943], [10.343, 6.671, 8.614], [11.746, 6.713, 0.556], [13.382, 14.116, 13.915], [7.116, 4.806, 11.363], [2.576, 14.886, 12.514], [3.418, 14.099, 8.011], [5.663, 7.149, 8.005], [14.159, 4.159, 2.287], [5.713, 11.875, 6.179], [2.602, 10.742, 9.031], [1.857, 7.325, 1.746], [8.841, 3.002, 7.925], [11.701, 2.726, 0.764], [0.216, 10.279, 7.522], [0.4, 1.538, 2.471], [12.638, 10.83, 4.93], [14.767, 11.02, 1.358], [5.801, 5.485, 0.691], [4.54, 10.423, 0.933], [8.271, 14.549, 5.538], [9.15, 10.652, 10.885], [3.417, 1.62, 4.851], [5.203, 3.041, 8.591], [11.888, 7.755, 11.888], [3.641, 11.365, 13.369], [1.535, 6.548, 7.643], [8.301, 4.315, 3.5], [1.717, 4.853, 5.462], [4.603, 8.781, 4.008], [5.741, 11.645, 9.896], [7.822, 8.358, 13.838], [2.855, 8.471, 10.508], [4.41, 14.856, 1.441], [9.747, 0.798, 0.096], [0.752, 2.174, 12.26], [12.277, 0.85, 7.524], [12.106, 13.416, 10.85], [14.805, 10.897, 12.092], [8.823, 6.221, 0.46], [11.109, 2.46, 10.616], [7.586, 13.075, 1.99], [6.858, 13.52, 13.047], [0.118, 7.734, 4.004], [8.526, 14.242, 9.347], [8.596, 10.871, 3.261], [2.398, 3.37, 0.16], [6.827, 2.078, 2.627], [1.923, 13.647, 1.772], [11.386, 10.878, 14.53], [9.165, 10.378, 7.19], [12.766, 3.758, 7.171], [13.233, 9.18, 9.658], [9.645, 4.122, 12.336], [6.223, 1.893, 13.082], [14.173, 4.699, 10.98], [0.2, 6.372, 13.014], [3.539, 4.762, 10.904], [10.594, 7.218, 4.28], [10.946, 2.591, 4.015], [6.061, 6.006, 3.992], [0.251, 13.365, 5.205], [7.238, 7.407, 10.271], [11.946, 12.772, 8.073]]}}, "run_times": ["melt and quench on a learned NEP in LAMMPS, and an anneal on PET-MAD-S 1.6, 6 runs (98 to 102 atoms): 897 to 1,149 s each on 4 vCPUs (AMD EPYC).", "r²SCAN+rVV10 relaxation in VASP, 6 runs (98 to 102 atoms): 806 to 1,910 s each on 16 vCPUs (AMD EPYC, Intel Xeon).", "r²SCAN response to a field in VASP, 4 runs (98 to 102 atoms): 1,961 to 3,389 s each on 16 vCPUs (AMD EPYC, Intel Xeon).", "r²SCAN+rVV10 force constants in VASP, 4 runs (98 to 102 atoms): 547 to 1,022 s each on 16 vCPUs (AMD EPYC, Intel Xeon).", "r²SCAN+rVV10 elastic constants in VASP, 6 runs (98 to 102 atoms): 855 to 1,613 s each on 16 vCPUs (AMD EPYC, Intel Xeon).", "HSE06 levels in VASP, 4 runs (98 to 102 atoms): 203 to 274 s each on 16 vCPUs (AMD EPYC, Intel Xeon).", "r²SCAN optical spectrum in VASP, 4 runs (98 to 102 atoms): 563 to 1,062 s each on 16 vCPUs (AMD EPYC, Intel Xeon)."]}